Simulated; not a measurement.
{"formula": "Ca3BiSb", "space_group": "Pmmn", "property": "band gap", "method": {"name": "HSE06, without phonons or spin–orbit coupling, but for the values that name the coupling", "program": "dft", "known_error": "In our tests on 56 compounds of Tl, Pb or Bi, HSE06 without spin–orbit coupling missed the measured gap by 0.5 eV on average, and was usually too wide."}, "notes": ["HSE06's band edges were sought on its k-mesh, at points where the ground state's bands lie at or near their edges, and where its own levels pointed to a narrower gap. So a place that symmetry doesn't fix is usually taken from those bands, and is only rough.", "The change that spin–orbit coupling makes to the gap is from HSE06 made self-consistent with it.", "In our tests on 16 gaps under 4 eV, HSE06 with the coupling was 0.2 eV narrower than measured on average, and it can be 1 eV narrower in an ionic crystal.", "Coordinates of k are in the reciprocal axes of the conventional cell."], "structure": {"origin_choice": 2, "cell": {"a": 4.706, "b": 7.545, "c": 9.397}, "sites": [["Ca", "2a", 0.25, 0.25, 0.0648], ["Ca", "4e", 0.25, 0.0154, 0.6735], ["Bi", "2b", 0.25, 0.75, 0.1477], ["Sb", "2a", 0.25, 0.25, 0.3949]], "relaxed_in": "r²SCAN+rVV10", "starting_structure": "a calculated one from the Alexandria database"}, "values": {"band_gap_eV": 1.03, "gap_type": "indirect", "valence_top_at": "Γ", "conduction_bottom_at": "near k = (0.47, 0.25, 0.5)", "least_direct_gap_eV": 1.08, "least_direct_gap_at": "Γ", "band_gap_with_spin_orbit_eV": 0.82, "least_direct_gap_with_spin_orbit_eV": 0.88}, "ground_state": {"method": "r²SCAN+rVV10", "program": "dft", "energy_above_hull_meV_per_atom": 23, "band_gap_eV": 0.84, "band_gap_with_spin_orbit_eV": 0.66, "magnetic_order": "none"}, "notes_on_the_results": {"notes": ["The coupling changes the ground state's gap, and its direct gaps on average, by so little that the bands are taken not to be inverted by it."]}, "run_times": {"this_property": ["HSE06 single point with band energies, 3 runs (10 atoms): from 19 s (18 k-points, bands at 4 k-points) to 44 s (45 k-points, bands at 5 k-points) on 16 vCPUs, summing to 1.7 min.", "HSE06+SOC single point with band energies (10 atoms, 45 k-points, bands at 2 k-points): 1.9 min on 32 vCPUs (AMD EPYC).", "Together these used 88 vCPU-minutes."]}}